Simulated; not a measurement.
{"formula": "MnO(PO4)", "space_group": "C2/c", "property": "effective masses", "method": {"name": "r²SCAN+U without spin–orbit coupling or phonons, as the bare bands' conductivity masses, averaged over each edge's carriers at 300 K", "program": "The DFT code and BoltzTraP2 26.3.1"}, "notes": ["A carrier's mass is the harmonic mean over directions.", "The distance to the next band is the least at one k-point, among the states within 0.1 eV of the edge.", "The masses are averaged over magnetic domains.", "The moments are held in their order, which a real crystal may have lost at 300 K. Another order, even of nearly the same energy, can halve or double a heavy mass.", "These masses can depend strongly on the U, and with the same U two codes differed by a quarter in one of our tests. Real carriers in such a crystal may hop as small polarons, which are left out.", "The remaining notes are on the crystal's structure and ground state.", "A non-collinear magnetic order, of which none was calculated, may be lower.", "In our tests on oxides, the gap in r²SCAN with a U missed measured ones by 0.5 eV on average, and was about as often too wide as too narrow.", "r²SCAN+U can choose the wrong magnetic order, or give one to a crystal that really has none."], "caution": "Some of these results are doubtful; see the notes after them.", "values": {"electron_mass_mₑ": 3.5, "electron_masses_by_direction_mₑ": {"along [101]": 1.3, "along [10−1]": 17, "along b": 50}, "electron_density_of_states_mass_mₑ": 6.6, "effective_density_of_conduction_states_at_300_K_per_cm3": 4.2e+20, "distance_to_the_next_conduction_band_of_its_spin_eV": 0.73, "hole_mass_mₑ": 6.6, "hole_masses_by_direction_mₑ": {"along b": 5.4, "at 10° from [10−1]": 6.9, "at 10° from [101]": 8.1}, "hole_density_of_states_mass_mₑ": 8.6, "effective_density_of_valence_states_at_300_K_per_cm3": 6.4e+20, "distance_to_the_next_valence_band_of_its_spin_eV": 0.03}, "structure": {"cell": {"a": 7.088, "b": 7.048, "c": 7.063, "beta": 119.26}, "sites": [["Mn", "4c", 0.25, 0.25, 0], ["P", "4e", 0, 0.1249, 0.25], ["O", "4e", 0, 0.6621, 0.25], ["O", "8f", 0.1052, 0.2627, 0.1598], ["O", "8f", 0.1717, 0.0041, 0.4333]], "relaxed_in": "r²SCAN+U (U = 1.7 eV on Mn)", "starting_structure": "a calculated one from the Open Quantum Materials Database"}, "ground_state": {"method": "r²SCAN+U", "program": "dft", "energy_above_hull_meV_per_atom": 165, "magnetic_order": "antiferromagnetic"}, "notes_on_the_results": {"notes": ["The gap of these bands, 0.60 eV, is well under HSE06's, 2.21, but HSE06 can overstate the gaps of such compounds, so either may be the nearer.", "The magnetic cell is twice as large as the crystal's primitive cell. That folds the bands, so the next band can be the same one, brought from another wavevector.", "The remaining notes are on the crystal's structure and ground state.", "In its magnetic order, a distortion shifts atoms by up to 0.01 Å, which is averaged out in the structure that is given."], "on_the_method": {"known_error": "We have no test on magnets or on bands as narrow as its electrons' and holes', whose masses depend strongly on the functional and the U, and whose real carriers often hop as small polarons."}}, "run_times": {"this_property": ["r²SCAN+U single point with band energies, 5 runs (28 atoms, 144 k-points, spin-polarised): from 36 s (bands at 86 k-points) to 96 s (bands at 320 k-points) on 16 vCPUs (AMD EPYC), summing to 6.3 min.", "BoltzTraP2, band interpolation and Boltzmann transport (28 atoms, 20 bands, 603 irreducible k-points): 15 s on 4 vCPUs (AMD EPYC).", "Together these used 1.7 vCPU-hours."]}}